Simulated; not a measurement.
{"formula": "KMnSn3O8", "space_group": "Cm", "property": "effective masses", "method": {"name": "r²SCAN+U without spin–orbit coupling or phonons, as the bare bands' conductivity masses, averaged over each edge's carriers at 300 K", "program": "The DFT code and BoltzTraP2 26.3.1", "known_error": "We have no test on magnets, whose masses depend strongly on the functional and the U."}, "notes": ["A carrier's mass is the harmonic mean over directions.", "The distance to the next band is the least at one k-point, among the states within 0.1 eV of the edge.", "A density-of-states mass is that of one band with both spins which would hold as many carriers.", "The moments are held in their order, which a real crystal may have lost at 300 K. Another order, even of nearly the same energy, can halve or double a heavy mass.", "Values are capped at 50 mₑ. A heavier mass is only rough, and the interpolation's noise can make it far too light.", "These masses can depend strongly on the U, and with the same U two codes differed by a quarter in one of our tests. Real carriers in such a crystal may hop as small polarons, which are left out.", "Coordinates of k are in the reciprocal axes of the conventional cell.", "The remaining notes are on the crystal's structure and ground state.", "In our tests on oxides, the gap in r²SCAN with a U missed measured ones by 0.5 eV on average, and was about as often too wide as too narrow.", "r²SCAN+U can choose the wrong magnetic order, or give one to a crystal that really has none."], "caution": "Some of these results are doubtful; see the notes after them.", "values": {"electron_mass_mₑ": 0.96, "electron_masses_by_direction_mₑ": {"along b": 0.71, "at 21° from the normal to the ab plane": 1.0, "at 21° from a": 1.4}, "electron_density_of_states_mass_mₑ": 0.59, "effective_density_of_conduction_states_at_300_K_per_cm3": 1.1e+19, "conduction_bottom_at": "zone-boundary point k = (1, 0, 0)", "distance_to_the_next_conduction_band_of_its_spin_eV": 1.64, "distance_to_the_conduction_bottom_of_the_other_spin_eV": 0.37, "hole_mass_mₑ": 1.9, "hole_masses_by_direction_mₑ": {"along b": 0.62, "at 5° from the normal to the ab plane": "over 50", "at 5° from a": "over 50"}, "hole_density_of_states_mass_mₑ": 4.8, "effective_density_of_valence_states_at_300_K_per_cm3": 2.6e+20, "valence_top_at": "Γ", "distance_to_the_next_valence_band_of_its_spin_eV": 2.08, "distance_to_the_valence_top_of_the_other_spin_eV": 2.2}, "structure": {"cell": {"a": 14.482, "b": 3.209, "c": 10.243, "beta": 134.04}, "sites": [["K", "2a", 0, 0, 0], ["Mn", "2a", 0.3189, 0, 0.1718], ["Sn", "2a", 0.1287, 0, 0.4683], ["Sn", "2a", 0.6564, 0, 0.8202], ["Sn", "2a", 0.8348, 0, 0.4954], ["O", "2a", 0.0288, 0, 0.6941], ["O", "2a", 0.2883, 0, 0.9541], ["O", "2a", 0.323, 0, 0.3609], ["O", "2a", 0.3288, 0, 0.6252], ["O", "2a", 0.6382, 0, 0.3401], ["O", "2a", 0.6585, 0, 0.6233], ["O", "2a", 0.6814, 0, 0.0389], ["O", "2a", 0.9406, 0, 0.2821]], "relaxed_in": "r²SCAN+U (U = 1.7 eV on Mn)", "starting_structure": "a calculated one from the Materials Project"}, "ground_state": {"method": "r²SCAN+U", "program": "dft", "energy_above_hull_meV_per_atom": 27, "magnetic_order": "ferromagnetic", "kind_of_order_is_decided_in_this_method": false}, "notes_on_the_results": {"notes": ["Holes, whose edge lies at Γ: 0.62 mₑ along b, 320 at 5° from the normal to the ab plane and 840 at 5° from a, with a harmonic mean of 1.87. Their density-of-states mass, that of one band with both spins which would hold as many carriers as all their valleys do, is 4.79 mₑ. At the edge's own wavevector, the next band of its spin lies 2.18 eV lower. Among the states within 0.1 eV of the edge, that vertical distance falls to about 2.08 eV. The other spin's edge lies about 2.20 eV lower.", "The gap of these bands, 0.18 eV, is well under HSE06's, 1.53, but HSE06 can overstate the gaps of such compounds, so either may be the nearer.", "The real crystal may be a metal, without these band edges.", "The remaining notes are on the crystal's structure and ground state.", "Another structure of this formula, one from the Materials Project in space group P1, lies 14 meV per atom below the crystal.", "The magnetic order is undecided, since the lowest states are too close to rank with confidence.", "The gap depends on the order: in r²SCAN+U and on the same k-points, another state, with opposed spins and no net moment, has a gap that is 0.13 eV wider."]}, "run_times": {"this_property": ["r²SCAN+U single point with band energies, 5 runs (13 atoms, 300 k-points, spin-polarised): from 19 s (bands at 224 k-points) to 51 s (bands at 320 k-points) on 16 vCPUs, summing to 3.0 min.", "BoltzTraP2, band interpolation and Boltzmann transport (13 atoms, 3 bands, 531 irreducible k-points): 5 s on 4 vCPUs (AMD EPYC).", "Together these used 48 vCPU-minutes."]}}